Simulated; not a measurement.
{"formula": "WMoSe4", "space_group": "P-6m2", "property": "Seebeck coefficient against doping and temperature", "of": {"carriers": "holes"}, "method": {"name": "Boltzmann equation at a constant relaxation time, on HSE06's bands with spin–orbit coupling, as our own script fitted them to its levels and r²SCAN's", "program": "The DFT code and BoltzTraP2 26.3.1", "known_error": "In our tests on 16 doped crystals with gaps under 1 eV in r²SCAN, it missed 66 measured coefficients by 20 μV/K in the median, and nine in ten by under 70. Our checks add no k-points between the lines that a note describes, so a value can occasionally be off by several times what they show, above all where many bands cross near an edge, as in a supercell."}, "notes": ["Each mass is that of one parabolic band with as many holes and the same conductivity or Seebeck coefficient.", "While one sign of carrier conducts, the coefficient depends on how the relaxation time changes with energy, and not on its length. The second set of values has scattering in proportion to the density of states, which in doped crystals missed measurements by more, nearly always falling short, and sometimes had the wrong sign.", "The highest power factor is sought among the dopings of 10¹⁷ to 10²¹ per cm³ that give the coefficient the carriers' own sign, and leave the Fermi level within 0.5 eV of the gap.", "Doping only moves the Fermi level in the static crystal's bands, which is crude at 10²¹ per cm³. Phonon drag and polarons are left out, and whether the crystal can be so doped or so heated isn't calculated."], "caution": "Some of these results are doubtful; see the notes after them.", "values": {"net_doping_per_cm3": [1e+18, 1e+19, 1e+20, 1e+21], "seebeck_coefficient_microvolt_per_K": {"300 K": [480, 285, 116, 24], "600 K": [572, 375, 187, 52], "900 K": [618, 427, 235, 84]}, "seebeck_coefficient_with_scattering_by_density_of_states_microvolt_per_K": {"300 K": [420, 227, 73, 17], "600 K": [516, 320, 140, 28], "900 K": [570, 376, 187, 40]}, "seebeck_coefficient_by_axis_microvolt_per_K": {"a": {"300 K": [477, 282, 114, 25], "600 K": [571, 374, 188, 53], "900 K": [620, 428, 236, 82]}, "c": {"300 K": [548, 353, 150, -49], "600 K": [582, 383, 176, null], "900 K": [578, 409, 208, 141]}}, "conductivity_over_relaxation_time_1e18_per_ohm_m_s": {"300 K": [0.052, 0.52, 4.5, 28], "600 K": [0.043, 0.43, 4.0, 27], "900 K": [0.038, 0.37, 3.5, 27]}, "conductivity_over_relaxation_time_by_axis_1e18_per_ohm_m_s": {"a": {"300 K": [0.076, 0.74, 6.4, 41], "600 K": [0.061, 0.61, 5.6, 40], "900 K": [0.054, 0.53, 5.1, 39]}, "c": {"300 K": [0.0054, 0.056, 0.75, 1.1], "600 K": [0.0062, 0.062, 0.63, 1.5], "900 K": [0.0053, 0.052, 0.49, 2.2]}}, "undoped_seebeck_coefficient_microvolt_per_K": {"600 K": -83, "900 K": -34}, "undoped_seebeck_coefficient_with_scattering_by_density_of_states_microvolt_per_K": {"600 K": 272, "900 K": 302}, "undoped_seebeck_coefficient_by_axis_microvolt_per_K": {"a": {"600 K": 19, "900 K": 54}, "c": {"600 K": -839, "900 K": -635}}, "undoped_conductivity_over_relaxation_time_1e18_per_ohm_m_s": {"600 K": 4.3e-05, "900 K": 0.0045}, "undoped_conductivity_over_relaxation_time_by_axis_1e18_per_ohm_m_s": {"a": {"600 K": 5.6e-05, "900 K": 0.006}, "c": {"600 K": 1.5e-05, "900 K": 0.0017}}, "undoped_carriers_of_each_sign_per_cm3": {"600 K": 480000000000000.0, "900 K": 6.2e+16}, "fermi_level_below_the_valence_band_top_eV": {"300 K": [-0.08, -0.02, 0.07, 0.32], "600 K": [-0.22, -0.1, 0.04, 0.32], "900 K": [-0.38, -0.2, -0.01, 0.3]}, "conductivity_mass_in_electron_masses": {"300 K": [0.54, 0.55, 0.62, 1.0], "600 K": [0.65, 0.66, 0.71, 1.0], "900 K": [0.76, 0.76, 0.8, 1.1]}, "seebeck_mass_in_electron_masses": {"300 K": [0.9, 0.9, 0.93, 0.81], "600 K": [0.92, 0.92, 0.93, 0.88], "900 K": [0.92, 0.93, 0.93, 0.98]}, "highest_power_factor_over_relaxation_time_1e10_W_per_m_K2_s": {"300 K": 6.3, "600 K": 14, "900 K": 23}, "doping_at_that_power_factor_per_cm3": {"300 K": 6e+19, "600 K": 1e+20, "900 K": 3e+20}, "seebeck_coefficient_at_that_power_factor_microvolt_per_K": {"300 K": 148, "600 K": 159, "900 K": 159}, "gap_of_these_bands_eV": 1.27}, "structure": {"cell": {"a": 3.305, "c": 13.125}, "sites": [["W", "1a", 0, 0, 0], ["Mo", "1d", "1/3", "2/3", 0.5], ["Se", "2h", "1/3", "2/3", 0.1267], ["Se", "2i", "2/3", "1/3", 0.3737]], "relaxed_in": "r²SCAN+rVV10", "starting_structure": "a calculated one from the Open Quantum Materials Database"}, "ground_state": {"method": "r²SCAN+rVV10", "program": "dft", "energy_above_hull_meV_per_atom": 3, "magnetic_order": "none"}, "notes_on_the_results": {"notes": ["The bands are r²SCAN's, corrected by a fit to HSE06's own levels at 57 k-points. Near the edges the fit misses a point that is left out of it by about 7 meV, on average.", "The bands have a gap of 1.27 eV, against a gap of 0.99 eV in r²SCAN with spin–orbit coupling.", "The sums count the calculated bands' states within 1.2 eV of the band edges, with BoltzTraP2's limit on the Fermi function's argument (fd._FD_XMAX) set to 60. For the second set, our script finds the mean squared velocity at each energy in bins of 0.005 meV, on up to eight randomly shifted k-meshes.", "BoltzTraP2 interpolated the bands from 952 k-points that symmetry leaves distinct, and misses further points near the edges by about 1 meV. The crystal's lattice planes lie up to 13.1 Å apart, so each k-point near a band edge was put on a line of 12 across the zone, at right angles to those planes. As a check, the sums were repeated with lines of half as many, and with a Fourier series that is smoother from one line to the next, each time with other random shifts. That changes the given tables of Seebeck coefficients and conductivities by 2% or less, with a coefficient's size taken as at least 86 μV/K and at most 500. Any that it changes by over 5%, or doesn't give, is null, as is an axis's coefficient wherever its conductivity is. So is any mass or power factor that rests on one, or itself changes by over 10%, or whose best doping isn't settled.", "The undoped values hang on the gap, and the coefficient above all on the assumption that electrons and holes have the same relaxation time. At 600 and 900 K the two sets disagree even in its sign, so the bands alone don't settle it. At 600 and 900 K they hold only for a perfect crystal, since a real one's defects can outnumber so few carriers. At 300 K so few carriers cross the gap that they aren't given.", "The values without an axis are for grains of all orientations side by side. It can conduct under 5% as well along c as it does at best, so the coefficient there is of little use, and a few carriers of the other sign can set it.", "The remaining notes are on the crystal's structure and ground state.", "The crystal's relaxation began in space group Amm2 with 6 atoms in the primitive cell, and ended within 0.03 Å of the higher symmetry of space group P-6m2.", "At its size, the gap in r²SCAN+rVV10 is typically 20 to 40% too narrow, by our tests, and can be under half the real one."]}, "run_times": {"this_property": ["r²SCAN single point, 2 runs (6 atoms): 6 s (96 k-points) and 13 s (363 k-points) on 4 vCPUs (AMD EPYC).", "r²SCAN single point with band energies, 3 runs (6 atoms, 96 k-points): from 12 s (bands at 131 k-points) to 16 s (bands at 56 k-points) on 4 vCPUs (AMD EPYC), summing to 42 s.", "r²SCAN+SOC single point with band energies, 8 runs (6 atoms, 96 k-points): from 15 s (bands at 72 k-points) to 56 s (bands at 140 k-points) on 16 vCPUs, summing to 4.2 min.", "r²SCAN+SOC single point with band energies (6 atoms, 96 k-points, bands at 12 k-points): 32 s on 4 vCPUs (AMD EPYC).", "Gaussian-process model of a hybrid's correction to the bands, 3 runs: 1 to 2 s each on 4 vCPUs (AMD EPYC), summing to 4 s.", "HSE06+SOC single point with band energies, 2 runs (6 atoms, 30 k-points, light settings): 87 s (bands at 25 k-points) and 89 s (bands at 20 k-points) on 16 vCPUs (AMD EPYC).", "BoltzTraP2, band interpolation and Boltzmann transport, 3 runs (6 atoms, 12 bands): from 26 s (682 irreducible k-points) to 28 s (952 irreducible k-points) on 4 vCPUs (AMD EPYC), summing to 81 s.", "Together these used 2.1 vCPU-hours."]}}